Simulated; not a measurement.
{"formula": "ScTa2Fe9", "space_group": "R-3m", "property": "Bader charges", "method": {"name": "r²SCAN, with Bader's analysis of the density", "program": "our DFT code", "known_error": "In our tests on over 100 crystals, our DFT code's and VASP's mean charges of an element differed by 0.01 e in the median, and by about 0.3 e at most, in perchlorates, where our DFT code's match a calculation with all the electrons."}, "notes": ["Sites are numbered by element in the order of the structure's list, and are given only where an element's atoms differ by 0.05 e or more.", "A Bader charge is not an oxidation state: in a salt it's usually smaller, and in an alloy it also counts how the atoms share the space.", "Our own script averages the atoms' charges, and gives any maximum of the density on a bond between two like atoms of a non-metal or metalloid to those atoms.", "Electrons between the atoms, as in an electride, count as an atom's unless the density has a maximum there.", "The values leave out spin–orbit coupling.", "The remaining notes are on the crystal's structure and ground state.", "r²SCAN puts the magnetic metals Cr, Fe and Co too low in energy beside many of their compounds, so one that has been made can seem unstable, most of all where that element is among its competing phases.", "r²SCAN can give a metal moments that are too large, or that the real one lacks, and can choose the wrong order."], "values": {"mean_charges_e": {"Sc": 1.6, "Ta": 0.9, "Fe": -0.38}, "charges_of_unlike_sites_e": {"Fe1": -0.4, "Fe2": -0.32, "Fe3": -0.4}, "mean_basin_volumes_Å3": {"Sc": 10.8, "Ta": 15.7, "Fe": 13.3}}, "structure": {"cell": {"a": 4.872, "c": 23.591}, "sites": [["Sc", "3a", 0, 0, 0], ["Ta", "6c", 0, 0, 0.1434], ["Fe", "3b", 0, 0, 0.5], ["Fe", "6c", 0, 0, 0.3333], ["Fe", "18h", 0.1652, 0.8348, 0.248]], "relaxed_in": "r²SCAN", "starting_structure": "a calculated one from the Alexandria database"}, "ground_state": {"method": "r²SCAN", "program": "our DFT code", "energy_above_hull_meV_per_atom": 29, "magnetic_order": "ferrimagnetic"}, "run_times": {"this_property": ["Our DFT code, r²SCAN single point with Bader charges (12 atoms, 500 k-points, spin-polarised): 31 s on 16 vCPUs (AMD EPYC)."]}}